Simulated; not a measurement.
{"formula": "PaZr4S8", "space_group": "R-3m", "property": "magnetic ground state among collinear orders", "method": {"name": "r²SCAN", "program": "dft", "known_error": "On compounds of Ce, Yb and the actinides in our tests, it told rightly whether a magnet has a net moment or is an antiferromagnet in 29 of 41, and gave moments to 30 of 43 that have no magnetic order. Its competing phases and elements may have used any of our builds. Put on one zero, their energies agreed within 0.13 meV per atom in nine of ten, but about one magnetic run in fifty ended in another state."}, "notes": ["The moments are spins alone, and a site's is that within a sphere whose radius is about 0.4 of its atom's shortest bond.", "A label such as Zr1 counts that element's sites, in the structure's order.", "The values with spin–orbit coupling rest on a further run, with no atom moved and the spins started along c. All the others leave it out.", "The polarisation is averaged over about 0.1 eV.", "Few compounds of Pa have been made, so a missing competing phase is likelier than usual.", "A partly filled 5f shell has several states in r²SCAN, and a calculation can end in one that is up to 0.1 eV per atom above the lowest, with another gap and another ranking of the magnetic orders. In our tests, r²SCAN's volumes for metals with moments on uranium, plutonium or americium ran from 6% too small to 15% too large.", "DFT can miss strong correlation in the 5f bands of protactinium, so the real states at the Fermi level may be quite different.", "r²SCAN can give a metal moments that are too large, or that the real one lacks, and can choose the wrong order."], "caution": "Some of these results are doubtful; see the notes after them.", "values": {"magnetic_order": "ferromagnetic", "kind_of_order_is_decided_in_this_method": true, "net_moment_μB_per_formula_unit": 0.66, "magnetisation_T": 0.026, "site_moments_μB": {"Pa": 0.31, "Zr1": -0.03, "Zr2": 0.05}, "spin_polarisation_at_fermi_level_percent": 8, "with_spin_orbit": {"sizes_of_spin_moments_μB": {"Pa": 0.17}, "net_spin_moment_μB_per_formula_unit": 0.36}, "without_it_on_the_same_k_points": {"sizes_of_spin_moments_μB": {"Pa": 0.24}, "net_spin_moment_μB_per_formula_unit": 0.41}, "list_of_orders": [{"order": "parallel spins (0.4 μB on Pa)", "energy_meV_per_magnetic_atom": 0}, {"order": "no moments", "energy_meV_per_magnetic_atom": 47}]}, "structure": {"cell": {"a": 7.311, "c": 18.777}, "sites": [["Pa", "3a", 0, 0, 0], ["Zr", "3b", 0, 0, 0.5], ["Zr", "9d", 0.5, 0, 0.5], ["S", "6c", 0, 0, 0.2437], ["S", "18h", 0.1633, 0.8367, 0.5818]], "relaxed_in": "r²SCAN", "starting_structure": "a calculated one from the Alexandria database"}, "ground_state": {"method": "r²SCAN", "program": "dft", "energy_above_hull_meV_per_atom": 0}, "notes_on_the_results": {"notes": ["By their coarse meshes of k-points, the list's energies can be several meV off.", "The moments on protactinium are the spins alone, without the orbital moment, which opposes the spin and is usually as large or larger. The real moments on protactinium, and their order, may be quite different, and in many such metals they vanish.", "This is the lowest state found from seven collinear starts. The list's distances and energies, per Pa, are from rougher runs with fewer k-points, on the structure relaxed from parallel spins. With the two compared states relaxed and with the full k-points, the best other state lies 14.9 meV per Pa higher.", "Its states at the Fermi level have no value with spin–orbit coupling, since the ground state and the further runs with it and without it don't all have the same net moment, which may or may not be the coupling's doing."]}}